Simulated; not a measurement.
{"series": "Guests on Zn's site in ZnO (P6_3mc)", "what_changes": "the guest", "about": "These values are gathered from the members' own records, and the series may have further members that aren't given here. A pair of members is compared in the methods that have both. The methods disagree on it if two put it in opposite orders, each by more than any stated margin, and it's otherwise too close to tell if one is within that margin. Signs are counted likewise. A percentage is null where the mean size is within the margin. Agreement between methods doesn't show that they're right.", "quantities": [{"quantity": "the donor level, at which it stops being positive, in eV below the conduction-band bottom", "methods_and_checks": ["Each member is one guest atom in a supercell at one k-point, corrected for the cell's size, and usually by a larger cell in r²SCAN, which in narrow gaps has four. With VASP its structures were searched for in PBEsol and relaxed in r²SCAN, with rVV10 where that is named. The hybrids HSE06 and DD-RSH-CAM, in our DFT code, start mainly from those and from each other's, and r²SCAN's levels are set against HSE06's band edges, so the three aren't independent. Spin–orbit coupling is left out. Where an element has several sites, members may be on different ones. A value that isn't settled is left out, and the members' own records have further doubts. On 104 measured levels r²SCAN was 14% of the gap off on average, which passed our mark. It missed on 3d metals on a site and in Ge. On 105 measured levels HSE06 was 13% of the gap off on average, which passed our mark. It missed on 3d metals on a site, on interstitials and in Ge. On 98 measured levels DD-RSH-CAM was 16% of the gap off on average, which passed our mark. It missed on 3d metals on a site, on interstitials, in Ge, on single acceptors, on interstitial hydrogen and on 3d metals. The tests of the method as it's run here weren't blind: the calculation, and our rules for which values count, were refined after results on those cases had been seen, though nothing was fitted to them. In earlier blind tests against measurement, all three passed our mark on hydrogen and missed it on single donors, and r²SCAN passed it on 3d metals and missed it on single acceptors. A level in the gap is never negative, so the tally of signs says nothing here."], "members": [{"member": "Li", "note": "None is counted, though there may be one, in r²SCAN and HSE06.", "DD-RSH-CAM": 3.18}, {"member": "Be", "note": "It is (+2/0) in DD-RSH-CAM. None was found in r²SCAN and HSE06.", "DD-RSH-CAM": 3.4}, {"member": "B", "note": "A hydrogen-like model gives it in each method.", "r²SCAN": 0.03, "HSE06": 0.03, "DD-RSH-CAM": 0.03}, {"member": "C", "note": "A hydrogen-like model gives it in each method.", "r²SCAN": 0.03, "HSE06": 0.03, "DD-RSH-CAM": 0.03}, {"member": "Na", "note": "None is counted, though there may be one, in r²SCAN and HSE06. It has no larger supercell. In DD-RSH-CAM a state came from a start with a further trapped hole, which r²SCAN wasn't given.", "DD-RSH-CAM": 3.04}, {"member": "Mg", "note": "It is (+2/0) in DD-RSH-CAM. None was found in r²SCAN and HSE06.", "DD-RSH-CAM": 3.78}, {"member": "Al", "note": "A hydrogen-like model gives it in each method.", "r²SCAN": 0.03, "HSE06": 0.03, "DD-RSH-CAM": 0.03}, {"member": "Si", "note": "A hydrogen-like model gives it in each method.", "r²SCAN": 0.03, "HSE06": 0.03, "DD-RSH-CAM": 0.03}, {"member": "P", "note": "None is counted, though there may be one, in r²SCAN. It isn't settled in HSE06 and DD-RSH-CAM."}, {"member": "K", "note": "None is counted, though there may be one, in r²SCAN and HSE06. In DD-RSH-CAM a state came from a start with a further trapped hole, which r²SCAN wasn't given.", "DD-RSH-CAM": 2.71}, {"member": "Ca", "note": "None was found in r²SCAN and HSE06. None is counted, though there may be one, in DD-RSH-CAM."}, {"member": "Sc", "note": "A hydrogen-like model gives it in each method.", "r²SCAN": 0.03, "HSE06": 0.03, "DD-RSH-CAM": 0.03}, {"member": "Ti", "note": "A hydrogen-like model gives it in r²SCAN and HSE06. It isn't settled in DD-RSH-CAM.", "r²SCAN": 0.03, "HSE06": 0.03}, {"member": "Mn", "r²SCAN": 1.13, "HSE06": 1.43, "DD-RSH-CAM": 2.31}, {"member": "Co", "r²SCAN": 1.11, "HSE06": 1.45, "DD-RSH-CAM": 1.89}, {"member": "Ni", "note": "It isn't settled in DD-RSH-CAM. HSE06 isn't given the part of the larger supercell's change that it has already gained.", "r²SCAN": 1.12, "HSE06": 1.54}, {"member": "Cu", "r²SCAN": 1.59, "HSE06": 2.34, "DD-RSH-CAM": 3.36}, {"member": "Ga", "note": "A hydrogen-like model gives it in each method.", "r²SCAN": 0.03, "HSE06": 0.03, "DD-RSH-CAM": 0.03}, {"member": "Ge", "note": "A hydrogen-like model gives it in each method.", "r²SCAN": 0.03, "HSE06": 0.03, "DD-RSH-CAM": 0.03}, {"member": "As", "note": "None is counted, though there may be one, in r²SCAN. It isn't settled in HSE06 and DD-RSH-CAM."}, {"member": "Sr", "note": "It is (+2/0) in DD-RSH-CAM. None was found in r²SCAN and HSE06.", "DD-RSH-CAM": 3.78}, {"member": "Y", "note": "A hydrogen-like model gives it in each method.", "r²SCAN": 0.03, "HSE06": 0.03, "DD-RSH-CAM": 0.03}, {"member": "Zr", "note": "A hydrogen-like model gives it in each method.", "r²SCAN": 0.03, "HSE06": 0.03, "DD-RSH-CAM": 0.03}, {"member": "Nb", "note": "None is counted, though there may be one, in r²SCAN. It isn't settled in HSE06 and DD-RSH-CAM."}, {"member": "Mo", "note": "None is counted, though there may be one, in r²SCAN. It isn't settled in HSE06 and DD-RSH-CAM."}, {"member": "Ru", "r²SCAN": 0.13, "HSE06": 0.33, "DD-RSH-CAM": 0.65}, {"member": "Rh", "note": "It was also given starting structures that our other runs suggested, which other members may have lacked.", "r²SCAN": 1.03, "HSE06": 1.12, "DD-RSH-CAM": 1.9}, {"member": "Pd", "r²SCAN": 1.1, "HSE06": 1.34, "DD-RSH-CAM": 1.87}, {"member": "Ag", "note": "None is counted, though there may be one, in r²SCAN.", "HSE06": 2.21, "DD-RSH-CAM": 2.7}, {"member": "Cd", "note": "None was found in r²SCAN and HSE06. None is counted, though there may be one, in DD-RSH-CAM."}, {"member": "In", "note": "A hydrogen-like model gives it in each method.", "r²SCAN": 0.03, "HSE06": 0.03, "DD-RSH-CAM": 0.03}, {"member": "Sn", "note": "A spread carrier makes it less sure in DD-RSH-CAM. It isn't settled in r²SCAN and HSE06.", "DD-RSH-CAM": 0.22}, {"member": "Sb", "note": "None is counted, though there may be one, in r²SCAN. It isn't settled in HSE06 and DD-RSH-CAM. It was also given starting structures that our other runs suggested, which other members may have lacked."}, {"member": "La", "note": "A hydrogen-like model gives it in each method.", "r²SCAN": 0.03, "HSE06": 0.03, "DD-RSH-CAM": 0.03}, {"member": "Er", "note": "A hydrogen-like model gives it in each method. Its 4f electrons are held in the core.", "r²SCAN": 0.03, "HSE06": 0.03, "DD-RSH-CAM": 0.03}, {"member": "Hf", "note": "A hydrogen-like model gives it in each method.", "r²SCAN": 0.03, "HSE06": 0.03, "DD-RSH-CAM": 0.03}, {"member": "Ta", "note": "None is counted, though there may be one, in r²SCAN. It isn't settled in HSE06 and DD-RSH-CAM. It was also given starting structures that our other runs suggested, which other members may have lacked."}, {"member": "Re", "note": "None is counted, though there may be one, in r²SCAN. It isn't settled in HSE06 and DD-RSH-CAM."}, {"member": "Ir", "r²SCAN": 0.38, "HSE06": 0.2, "DD-RSH-CAM": 0.82}, {"member": "Pt", "r²SCAN": 0.78, "HSE06": 0.61, "DD-RSH-CAM": 1.14}, {"member": "Au", "note": "It was also given starting structures that our other runs suggested, which other members may have lacked.", "r²SCAN": 1.72, "HSE06": 1.45, "DD-RSH-CAM": 1.95}, {"member": "Pb", "r²SCAN": 1.07, "HSE06": 1.03, "DD-RSH-CAM": 1.31}, {"member": "Bi", "note": "A hydrogen-like model gives it in each method.", "r²SCAN": 0.03, "HSE06": 0.03, "DD-RSH-CAM": 0.03}], "agreement": {"margin": 0.05, "all methods": {"on_each_member's_sign": {"agree": 12, "disagree": 0, "too_close_to_tell": 15}, "on_each_pair's_order": {"agree": 226, "disagree": 4, "too_close_to_tell": 119}}, "HSE06 against DD-RSH-CAM": {"on_each_member's_sign": {"agree": 11, "disagree": 0, "too_close_to_tell": 14}, "on_each_pair's_order": {"agree": 201, "disagree": 1, "too_close_to_tell": 98}, "mean_difference": -0.256, "mean_absolute_difference_as_percent_of_the_mean_size": 31.4, "mean_absolute_difference_in_changes_between_members_as_percent_of_their_mean_size": 31.9}, "r²SCAN against DD-RSH-CAM": {"on_each_member's_sign": {"agree": 10, "disagree": 0, "too_close_to_tell": 14}, "on_each_pair's_order": {"agree": 174, "disagree": 2, "too_close_to_tell": 100}, "mean_difference": -0.298, "mean_absolute_difference_as_percent_of_the_mean_size": 40.6, "mean_absolute_difference_in_changes_between_members_as_percent_of_their_mean_size": 44.9}}}, {"quantity": "the acceptor level, at which it turns negative, in eV above the valence-band top", "methods_and_checks": ["Each member is one guest atom in a supercell at one k-point, corrected for the cell's size, and usually by a larger cell in r²SCAN, which in narrow gaps has four. With VASP its structures were searched for in PBEsol and relaxed in r²SCAN, with rVV10 where that is named. The hybrids HSE06 and DD-RSH-CAM, in our DFT code, start mainly from those and from each other's, and r²SCAN's levels are set against HSE06's band edges, so the three aren't independent. Spin–orbit coupling is left out. Where an element has several sites, members may be on different ones. A value that isn't settled is left out, and the members' own records have further doubts. On 104 measured levels r²SCAN was 14% of the gap off on average, which passed our mark. It missed on 3d metals on a site and in Ge. On 105 measured levels HSE06 was 13% of the gap off on average, which passed our mark. It missed on 3d metals on a site, on interstitials and in Ge. On 98 measured levels DD-RSH-CAM was 16% of the gap off on average, which passed our mark. It missed on 3d metals on a site, on interstitials, in Ge, on single acceptors, on interstitial hydrogen and on 3d metals. The tests of the method as it's run here weren't blind: the calculation, and our rules for which values count, were refined after results on those cases had been seen, though nothing was fitted to them. In earlier blind tests against measurement, all three passed our mark on hydrogen and missed it on single donors, and r²SCAN passed it on 3d metals and missed it on single acceptors. A level in the gap is never negative, so the tally of signs says nothing here."], "members": [{"member": "Li", "note": "It rests on a trapped carrier's orbital in r²SCAN. It isn't settled in HSE06.", "r²SCAN": 0.37, "DD-RSH-CAM": 1.38}, {"member": "Be", "note": "None was found in r²SCAN and HSE06. None is counted, though there may be one, in DD-RSH-CAM."}, {"member": "B", "note": "None is counted, though there may be one, in each method."}, {"member": "C", "note": "None is counted, though there may be one, in each method."}, {"member": "Na", "note": "It isn't settled in r²SCAN and HSE06. It has no larger supercell. In DD-RSH-CAM a state came from a start with a further trapped hole, which r²SCAN wasn't given.", "DD-RSH-CAM": 1.47}, {"member": "Mg", "note": "None was found in r²SCAN and HSE06. None is counted, though there may be one, in DD-RSH-CAM."}, {"member": "Al", "note": "None is counted, though there may be one, in each method."}, {"member": "Si", "note": "None is counted, though there may be one, in each method."}, {"member": "P", "note": "None is counted, though there may be one, in r²SCAN. It isn't settled in HSE06 and DD-RSH-CAM."}, {"member": "K", "note": "It rests on a trapped carrier's orbital in r²SCAN. In DD-RSH-CAM a state came from a start with a further trapped hole, which r²SCAN wasn't given.", "r²SCAN": 0.58, "HSE06": 0.28, "DD-RSH-CAM": 1.55}, {"member": "Ca", "note": "None was found in r²SCAN and HSE06. None is counted, though there may be one, in DD-RSH-CAM."}, {"member": "Sc", "note": "None is counted, though there may be one, in each method."}, {"member": "Ti", "note": "None is counted, though there may be one, in each method."}, {"member": "V", "note": "None is counted, though there may be one, in each method."}, {"member": "Cr", "note": "None is counted, though there may be one, in each method."}, {"member": "Mn", "note": "None was found in each method."}, {"member": "Co", "note": "None was found in HSE06. None is counted, though there may be one, in r²SCAN and DD-RSH-CAM."}, {"member": "Ni", "note": "None was found in HSE06. None is counted, though there may be one, in r²SCAN. It isn't settled in DD-RSH-CAM. HSE06 isn't given the part of the larger supercell's change that it has already gained."}, {"member": "Cu", "note": "None was found in HSE06 and DD-RSH-CAM.", "r²SCAN": 2.53}, {"member": "Ga", "note": "None is counted, though there may be one, in each method."}, {"member": "Ge", "note": "None is counted, though there may be one, in each method."}, {"member": "As", "note": "None is counted, though there may be one, in r²SCAN. It isn't settled in HSE06 and DD-RSH-CAM."}, {"member": "Sr", "note": "None was found in r²SCAN and HSE06. None is counted, though there may be one, in DD-RSH-CAM."}, {"member": "Y", "note": "None is counted, though there may be one, in each method."}, {"member": "Zr", "note": "None is counted, though there may be one, in each method."}, {"member": "Nb", "note": "None is counted, though there may be one, in r²SCAN. It isn't settled in HSE06 and DD-RSH-CAM."}, {"member": "Mo", "note": "None is counted, though there may be one, in r²SCAN. It isn't settled in HSE06 and DD-RSH-CAM."}, {"member": "Ru", "note": "None was found in each method."}, {"member": "Rh", "note": "None was found in r²SCAN and HSE06. None is counted, though there may be one, in DD-RSH-CAM. It was also given starting structures that our other runs suggested, which other members may have lacked."}, {"member": "Pd", "r²SCAN": 2.46, "HSE06": 2.44, "DD-RSH-CAM": 3.64}, {"member": "Ag", "note": "It rests on a trapped carrier's orbital in r²SCAN.", "r²SCAN": 1.43, "HSE06": 1.12, "DD-RSH-CAM": 2.01}, {"member": "Cd", "note": "None was found in r²SCAN and HSE06. None is counted, though there may be one, in DD-RSH-CAM."}, {"member": "In", "note": "None is counted, though there may be one, in each method."}, {"member": "Sn", "note": "None is counted, though there may be one, in each method."}, {"member": "Sb", "note": "None is counted, though there may be one, in r²SCAN. It isn't settled in HSE06 and DD-RSH-CAM. It was also given starting structures that our other runs suggested, which other members may have lacked."}, {"member": "La", "note": "None is counted, though there may be one, in each method."}, {"member": "Ce", "note": "None is counted, though there may be one, in each method."}, {"member": "Er", "note": "None is counted, though there may be one, in each method. Its 4f electrons are held in the core."}, {"member": "Hf", "note": "None is counted, though there may be one, in each method."}, {"member": "Ta", "note": "None is counted, though there may be one, in r²SCAN. It isn't settled in HSE06 and DD-RSH-CAM. It was also given starting structures that our other runs suggested, which other members may have lacked."}, {"member": "Re", "note": "None is counted, though there may be one, in r²SCAN. It isn't settled in HSE06 and DD-RSH-CAM."}, {"member": "Ir", "note": "None is counted, though there may be one, in each method."}, {"member": "Pt", "r²SCAN": 2.37, "HSE06": 2.38, "DD-RSH-CAM": 3.51}, {"member": "Au", "note": "It was also given starting structures that our other runs suggested, which other members may have lacked.", "r²SCAN": 1.65, "HSE06": 1.53, "DD-RSH-CAM": 2.5}, {"member": "Pb", "note": "None is counted, though there may be one, in each method."}, {"member": "Bi", "note": "None is counted, though there may be one, in each method."}], "agreement": {"margin": 0.05, "all methods": {"on_each_member's_sign": {"agree": 6, "disagree": 0}, "on_each_pair's_order": {"agree": 15, "disagree": 0}}, "DD-RSH-CAM against r²SCAN": {"on_each_member's_sign": {"agree": 6, "disagree": 0}, "on_each_pair's_order": {"agree": 15, "disagree": 0}, "mean_difference": 0.955, "mean_absolute_difference_as_percent_of_the_mean_size": 64.7, "mean_absolute_difference_in_changes_between_members_as_percent_of_their_mean_size": 24.4}, "HSE06 against r²SCAN": {"on_each_member's_sign": {"agree": 5, "disagree": 0}, "on_each_pair's_order": {"agree": 10, "disagree": 0}, "mean_difference": -0.148, "mean_absolute_difference_as_percent_of_the_mean_size": 9.0, "mean_absolute_difference_in_changes_between_members_as_percent_of_their_mean_size": 19.6}}}, {"quantity": "formation energy from the elements at 0 K, with the Fermi level in mid-gap, in eV", "methods_and_checks": ["The guest comes from its element at 0 K, and any atom that it replaces returns to its own, so no compound limits their chemical potentials. The Fermi level is in the middle of HSE06's gap, and each method has its own lowest charge there. The elements have r²SCAN's structures and magnetic orders in each method, but for weak moments and moves worth under 0.05 eV, and any change that r²SCAN found in a larger supercell is added in each. Unless it's noted otherwise, the r²SCAN and rev-vdW-DF2 values are VASP's, shifted by our DFT code's difference from it on single points in r²SCAN. The HSE06 value comes from the same code and supercells as its levels, with no dispersion forces. The rev-vdW-DF2 value comes from single points in VASP on r²SCAN's structures and spins, at each charge within 0.5 eV of the lowest in r²SCAN. HSE06's and rev-vdW-DF2's formation energies haven't been checked against measurements."], "members": [{"member": "Li", "r²SCAN": 0.53, "HSE06": 0.61, "rev-vdW-DF2": 0.3}, {"member": "Be", "r²SCAN": -2.1, "HSE06": -2.09, "rev-vdW-DF2": -2.44}, {"member": "B", "r²SCAN": -1.94, "HSE06": -2.12, "rev-vdW-DF2": -2.38}, {"member": "C", "note": "The shift of VASP's values is 0.21 eV downwards.", "r²SCAN": 2.42, "HSE06": 2.02, "rev-vdW-DF2": 1.95}, {"member": "Na", "note": "It has no larger supercell. In DD-RSH-CAM a state came from a start with a further trapped hole, which r²SCAN wasn't given.", "r²SCAN": 1.54, "rev-vdW-DF2": 1.54}, {"member": "Mg", "r²SCAN": -2.47, "HSE06": -2.35, "rev-vdW-DF2": -2.51}, {"member": "Al", "r²SCAN": -4.6, "HSE06": -4.58, "rev-vdW-DF2": -4.59}, {"member": "Si", "r²SCAN": -4.35, "HSE06": -4.48, "rev-vdW-DF2": -4.33}, {"member": "P", "r²SCAN": -2.21, "HSE06": -2.59, "rev-vdW-DF2": -2.15}, {"member": "K", "note": "In DD-RSH-CAM a state came from a start with a further trapped hole, which r²SCAN wasn't given.", "r²SCAN": 2.51, "HSE06": 2.88, "rev-vdW-DF2": 2.42}, {"member": "Ca", "r²SCAN": -2.52, "HSE06": -2.27, "rev-vdW-DF2": -2.55}, {"member": "Sc", "note": "HSE06's value rests on elemental Sc, and a hybrid is poorly suited to a metal with partly filled d bands.", "r²SCAN": -5.35, "HSE06": -5.4, "rev-vdW-DF2": -5.25}, {"member": "Ti", "note": "HSE06's value rests on elemental Ti, and a hybrid is poorly suited to a metal with partly filled d bands. The shift of VASP's values is 0.20 eV downwards.", "r²SCAN": -5.18, "HSE06": -5.26, "rev-vdW-DF2": -5.09}, {"member": "V", "note": "The charge in mid-gap is +2 in r²SCAN, +2 in HSE06, +3 in rev-vdW-DF2. HSE06's value rests on elemental V, and a hybrid is poorly suited to a metal with partly filled d bands. The shift of VASP's values is 0.22 eV downwards.", "r²SCAN": -2.89, "HSE06": -3.34, "rev-vdW-DF2": -2.69}, {"member": "Cr", "note": "HSE06's value rests on elemental Cr, and a hybrid is poorly suited to a magnetic metal.", "r²SCAN": -1.47, "HSE06": -1.33, "rev-vdW-DF2": -1.33}, {"member": "Mn", "note": "The charge in mid-gap is +1 in r²SCAN, 0 in HSE06, +1 in rev-vdW-DF2. HSE06's value rests on elemental Mn, and a hybrid is poorly suited to a magnetic metal.", "r²SCAN": -0.73, "HSE06": -1.11, "rev-vdW-DF2": -0.3}, {"member": "Co", "note": "The charge in mid-gap is +1 in r²SCAN, 0 in HSE06, +1 in rev-vdW-DF2. HSE06's value rests on elemental Co, and a hybrid is poorly suited to a magnetic metal.", "r²SCAN": 0.88, "HSE06": 0.01, "rev-vdW-DF2": 1.38}, {"member": "Ni", "note": "The charge in mid-gap is +1 in r²SCAN, 0 in HSE06, +1 in rev-vdW-DF2. HSE06's value rests on elemental Ni, and a hybrid is poorly suited to a magnetic metal. HSE06 isn't given the part of the larger supercell's change that it has already gained.", "r²SCAN": 1.45, "HSE06": 0.8, "rev-vdW-DF2": 1.83}, {"member": "Cu", "r²SCAN": 2.58, "HSE06": 2.31, "rev-vdW-DF2": 2.62}, {"member": "Ga", "r²SCAN": -1.8, "HSE06": -1.84, "rev-vdW-DF2": -1.79}, {"member": "Ge", "r²SCAN": -1.12, "HSE06": -1.26, "rev-vdW-DF2": -1.12}, {"member": "As", "r²SCAN": 1.22, "rev-vdW-DF2": 1.14}, {"member": "Sr", "r²SCAN": -1.74, "HSE06": -1.45, "rev-vdW-DF2": -1.71}, {"member": "Y", "note": "HSE06's value rests on elemental Y, and a hybrid is poorly suited to a metal with partly filled d bands.", "r²SCAN": -4.96, "HSE06": -4.86, "rev-vdW-DF2": -4.79}, {"member": "Zr", "note": "HSE06's value rests on elemental Zr, and a hybrid is poorly suited to a metal with partly filled d bands.", "r²SCAN": -5.45, "HSE06": -5.4, "rev-vdW-DF2": -5.23}, {"member": "Nb", "r²SCAN": -3.38, "rev-vdW-DF2": -3.23}, {"member": "Mo", "r²SCAN": -0.3, "rev-vdW-DF2": -0.23}, {"member": "Ru", "note": "HSE06's value rests on elemental Ru, and a hybrid is poorly suited to a metal with partly filled d bands.", "r²SCAN": 2.93, "HSE06": 2.63, "rev-vdW-DF2": 2.97}, {"member": "Rh", "note": "HSE06's value rests on elemental Rh, and a hybrid is poorly suited to a metal with partly filled d bands. It was also given starting structures that our other runs suggested, which other members may have lacked.", "r²SCAN": 3.64, "HSE06": 3.32, "rev-vdW-DF2": 3.81}, {"member": "Pd", "note": "The charge in mid-gap is +1 in r²SCAN, 0 in HSE06, +1 in rev-vdW-DF2. HSE06's value rests on elemental Pd, and a hybrid is poorly suited to a metal with partly filled d bands.", "r²SCAN": 4.14, "HSE06": 4.21, "rev-vdW-DF2": 4.22}, {"member": "Ag", "note": "The charge in mid-gap is 0 in r²SCAN, −1 in HSE06.", "r²SCAN": 4.28, "HSE06": 4.59}, {"member": "Cd", "r²SCAN": 1.11, "HSE06": 1.35, "rev-vdW-DF2": 1.21}, {"member": "In", "r²SCAN": -0.54, "HSE06": -0.3, "rev-vdW-DF2": -0.34}, {"member": "Sn", "r²SCAN": -0.25, "HSE06": -0.1, "rev-vdW-DF2": -0.29}, {"member": "Sb", "note": "The charge in mid-gap is +3 in r²SCAN, +1 in rev-vdW-DF2. It was also given starting structures that our other runs suggested, which other members may have lacked.", "r²SCAN": 1.23, "rev-vdW-DF2": 1.16}, {"member": "La", "note": "HSE06's value rests on elemental La, and a hybrid is poorly suited to a metal with partly filled d bands.", "r²SCAN": -4.3, "HSE06": -4.08, "rev-vdW-DF2": -4.05}, {"member": "Ce", "note": "HSE06's value rests on elemental Ce, and a hybrid is poorly suited to a metal with partly filled d bands.", "r²SCAN": -4.77, "HSE06": -5.05, "rev-vdW-DF2": -4.48}, {"member": "Er", "note": "The shift of VASP's values is 0.31 eV upwards. The 4f electrons of Er are held in the core, in the metal too, which may move all these values alike by some tenths of an eV. Its 4f electrons are held in the core.", "r²SCAN": -4.91, "HSE06": -4.71, "rev-vdW-DF2": -4.61}, {"member": "Hf", "note": "HSE06's value rests on elemental Hf, and a hybrid is poorly suited to a metal with partly filled d bands.", "r²SCAN": -5.59, "HSE06": -5.47, "rev-vdW-DF2": -5.31}, {"member": "Ta", "note": "HSE06's value rests on elemental Ta, and a hybrid is poorly suited to a metal with partly filled d bands. The shift of VASP's values is 0.26 eV downwards. It was also given starting structures that our other runs suggested, which other members may have lacked.", "r²SCAN": -4.01, "HSE06": -4.0, "rev-vdW-DF2": -3.81}, {"member": "Re", "note": "The shift of VASP's values is 0.52 eV downwards.", "r²SCAN": 1.5, "rev-vdW-DF2": 1.64}, {"member": "Ir", "note": "HSE06's value rests on elemental Ir, and a hybrid is poorly suited to a metal with partly filled d bands. The shift of VASP's values is 0.21 eV downwards.", "r²SCAN": 4.38, "HSE06": 4.36, "rev-vdW-DF2": 4.34}, {"member": "Pt", "note": "HSE06's value rests on elemental Pt, and a hybrid is poorly suited to a metal with partly filled d bands.", "r²SCAN": 4.75, "HSE06": 4.74, "rev-vdW-DF2": 4.69}, {"member": "Au", "note": "It was also given starting structures that our other runs suggested, which other members may have lacked.", "r²SCAN": 5.05, "HSE06": 5.46, "rev-vdW-DF2": 4.88}, {"member": "Pb", "r²SCAN": 1.82, "HSE06": 2.25, "rev-vdW-DF2": 1.75}, {"member": "Bi", "r²SCAN": 1.45, "HSE06": 1.77, "rev-vdW-DF2": 1.25}], "agreement": {"margin": 0.1, "all methods": {"on_each_member's_sign": {"agree": 44, "disagree": 0, "too_close_to_tell": 2}, "on_each_pair's_order": {"agree": 980, "disagree": 17, "too_close_to_tell": 32}}, "rev-vdW-DF2 against r²SCAN": {"on_each_member's_sign": {"agree": 45, "disagree": 0}, "on_each_pair's_order": {"agree": 954, "disagree": 7, "too_close_to_tell": 29}, "mean_difference": 0.0511, "mean_absolute_difference_as_percent_of_the_mean_size": 5.7, "mean_absolute_difference_in_changes_between_members_as_percent_of_their_mean_size": 6.1}, "HSE06 against r²SCAN": {"on_each_member's_sign": {"agree": 38, "disagree": 0, "too_close_to_tell": 2}, "on_each_pair's_order": {"agree": 756, "disagree": 8, "too_close_to_tell": 16}, "mean_difference": -0.02, "mean_absolute_difference_as_percent_of_the_mean_size": 7.6, "mean_absolute_difference_in_changes_between_members_as_percent_of_their_mean_size": 8.5}}}, {"quantity": "its charge with the Fermi level in mid-gap", "methods_and_checks": ["Each member is one guest atom in a supercell at one k-point, corrected for the cell's size, and usually by a larger cell in r²SCAN, which in narrow gaps has four. With VASP its structures were searched for in PBEsol and relaxed in r²SCAN, with rVV10 where that is named. The hybrids HSE06 and DD-RSH-CAM, in our DFT code, start mainly from those and from each other's, and r²SCAN's levels are set against HSE06's band edges, so the three aren't independent. Spin–orbit coupling is left out. Where an element has several sites, members may be on different ones. A value that isn't settled is left out, and the members' own records have further doubts. On 104 measured levels r²SCAN was 14% of the gap off on average, which passed our mark. It missed on 3d metals on a site and in Ge. On 105 measured levels HSE06 was 13% of the gap off on average, which passed our mark. It missed on 3d metals on a site, on interstitials and in Ge. On 98 measured levels DD-RSH-CAM was 16% of the gap off on average, which passed our mark. It missed on 3d metals on a site, on interstitials, in Ge, on single acceptors, on interstitial hydrogen and on 3d metals. The tests of the method as it's run here weren't blind: the calculation, and our rules for which values count, were refined after results on those cases had been seen, though nothing was fitted to them. In earlier blind tests against measurement, all three passed our mark on hydrogen and missed it on single donors, and r²SCAN passed it on 3d metals and missed it on single acceptors. In the tallies, a charge of 0 or two equal charges count as too close to tell."], "members": [{"member": "Li", "r²SCAN": -1.0, "HSE06": -1.0, "DD-RSH-CAM": -1.0}, {"member": "Be", "r²SCAN": 0.0, "HSE06": 0.0, "DD-RSH-CAM": 0.0}, {"member": "B", "r²SCAN": 1.0, "HSE06": 1.0, "DD-RSH-CAM": 1.0}, {"member": "C", "r²SCAN": 2.0, "HSE06": 2.0, "DD-RSH-CAM": 2.0}, {"member": "Na", "note": "It has no larger supercell. In DD-RSH-CAM a state came from a start with a further trapped hole, which r²SCAN wasn't given.", "r²SCAN": -1.0, "DD-RSH-CAM": -1.0}, {"member": "Mg", "r²SCAN": 0.0, "HSE06": 0.0, "DD-RSH-CAM": 0.0}, {"member": "Al", "r²SCAN": 1.0, "HSE06": 1.0, "DD-RSH-CAM": 1.0}, {"member": "Si", "r²SCAN": 2.0, "HSE06": 2.0, "DD-RSH-CAM": 2.0}, {"member": "P", "r²SCAN": 3.0, "HSE06": 3.0, "DD-RSH-CAM": 3.0}, {"member": "K", "note": "In DD-RSH-CAM a state came from a start with a further trapped hole, which r²SCAN wasn't given.", "r²SCAN": -1.0, "HSE06": -1.0, "DD-RSH-CAM": -1.0}, {"member": "Ca", "r²SCAN": 0.0, "HSE06": 0.0, "DD-RSH-CAM": 0.0}, {"member": "Sc", "r²SCAN": 1.0, "HSE06": 1.0, "DD-RSH-CAM": 1.0}, {"member": "Ti", "r²SCAN": 2.0, "HSE06": 2.0, "DD-RSH-CAM": 2.0}, {"member": "V", "r²SCAN": 2.0, "HSE06": 2.0}, {"member": "Cr", "r²SCAN": 2.0, "HSE06": 2.0}, {"member": "Mn", "r²SCAN": 1.0, "HSE06": 0.0, "DD-RSH-CAM": 0.0}, {"member": "Co", "r²SCAN": 1.0, "HSE06": 0.0, "DD-RSH-CAM": 1.0}, {"member": "Ni", "note": "HSE06 isn't given the part of the larger supercell's change that it has already gained.", "r²SCAN": 1.0, "HSE06": 0.0}, {"member": "Cu", "r²SCAN": 0.0, "HSE06": 0.0, "DD-RSH-CAM": 0.0}, {"member": "Ga", "r²SCAN": 1.0, "HSE06": 1.0, "DD-RSH-CAM": 1.0}, {"member": "Ge", "r²SCAN": 2.0, "HSE06": 2.0, "DD-RSH-CAM": 2.0}, {"member": "As", "r²SCAN": 3.0, "DD-RSH-CAM": 3.0}, {"member": "Sr", "r²SCAN": 0.0, "HSE06": 0.0, "DD-RSH-CAM": 0.0}, {"member": "Y", "r²SCAN": 1.0, "HSE06": 1.0, "DD-RSH-CAM": 1.0}, {"member": "Zr", "r²SCAN": 2.0, "HSE06": 2.0, "DD-RSH-CAM": 2.0}, {"member": "Nb", "r²SCAN": 3.0, "DD-RSH-CAM": 3.0}, {"member": "Mo", "r²SCAN": 3.0}, {"member": "Ru", "r²SCAN": 2.0, "HSE06": 2.0, "DD-RSH-CAM": 1.0}, {"member": "Rh", "note": "It was also given starting structures that our other runs suggested, which other members may have lacked.", "r²SCAN": 1.0, "HSE06": 1.0, "DD-RSH-CAM": 1.0}, {"member": "Pd", "r²SCAN": 1.0, "HSE06": 0.0, "DD-RSH-CAM": 1.0}, {"member": "Ag", "r²SCAN": 0.0, "HSE06": -1.0, "DD-RSH-CAM": 0.0}, {"member": "Cd", "r²SCAN": 0.0, "HSE06": 0.0, "DD-RSH-CAM": 0.0}, {"member": "In", "r²SCAN": 1.0, "HSE06": 1.0, "DD-RSH-CAM": 1.0}, {"member": "Sn", "r²SCAN": 2.0, "HSE06": 2.0, "DD-RSH-CAM": 2.0}, {"member": "Sb", "note": "It was also given starting structures that our other runs suggested, which other members may have lacked.", "r²SCAN": 3.0}, {"member": "La", "r²SCAN": 1.0, "HSE06": 1.0, "DD-RSH-CAM": 1.0}, {"member": "Ce", "r²SCAN": 2.0, "HSE06": 2.0, "DD-RSH-CAM": 2.0}, {"member": "Er", "note": "Its 4f electrons are held in the core.", "r²SCAN": 1.0, "HSE06": 1.0, "DD-RSH-CAM": 1.0}, {"member": "Hf", "r²SCAN": 2.0, "HSE06": 2.0, "DD-RSH-CAM": 2.0}, {"member": "Ta", "note": "It was also given starting structures that our other runs suggested, which other members may have lacked.", "r²SCAN": 3.0, "HSE06": 3.0, "DD-RSH-CAM": 3.0}, {"member": "Re", "r²SCAN": 3.0}, {"member": "Ir", "r²SCAN": 2.0, "HSE06": 2.0, "DD-RSH-CAM": 2.0}, {"member": "Pt", "r²SCAN": 1.0, "HSE06": 1.0, "DD-RSH-CAM": 1.0}, {"member": "Au", "note": "It was also given starting structures that our other runs suggested, which other members may have lacked.", "r²SCAN": 0.0, "HSE06": 0.0, "DD-RSH-CAM": 1.0}, {"member": "Pb", "r²SCAN": 1.0, "HSE06": 1.0, "DD-RSH-CAM": 2.0}, {"member": "Bi", "r²SCAN": 1.0, "HSE06": 1.0, "DD-RSH-CAM": 1.0}], "agreement": {"all methods": {"on_each_member's_sign": {"agree": 31, "disagree": 0, "too_close_to_tell": 12}, "on_each_pair's_order": {"agree": 605, "disagree": 2, "too_close_to_tell": 287}}, "HSE06 against r²SCAN": {"on_each_member's_sign": {"agree": 28, "disagree": 0, "too_close_to_tell": 12}, "on_each_pair's_order": {"agree": 534, "disagree": 0, "too_close_to_tell": 246}, "mean_difference": -0.125, "mean_absolute_difference_as_percent_of_the_mean_size": 10.4, "mean_absolute_difference_in_changes_between_members_as_percent_of_their_mean_size": 21.4}, "DD-RSH-CAM against r²SCAN": {"on_each_member's_sign": {"agree": 31, "disagree": 0, "too_close_to_tell": 9}, "on_each_pair's_order": {"agree": 548, "disagree": 2, "too_close_to_tell": 230}, "mean_difference": 0.0, "mean_absolute_difference_as_percent_of_the_mean_size": 8.0, "mean_absolute_difference_in_changes_between_members_as_percent_of_their_mean_size": 16.2}}}, {"quantity": "the distance from the guest to its nearest atom at that charge, in Å", "methods_and_checks": ["It is VASP's, in the first supercell, after a search in PBEsol, and wasn't checked against measurement. Each functional relaxes from the last one's structure, and stops once it's predicted to gain under 8 meV more (16 in r²SCAN, after its first step), so distances may be a few hundredths of an Å off its own minimum, or still the last one's."], "members": [{"member": "Li", "r²SCAN": 1.96}, {"member": "Be", "r²SCAN": 1.69}, {"member": "B", "r²SCAN": 1.53}, {"member": "C", "r²SCAN": 1.31}, {"member": "Na", "note": "It has no larger supercell. In DD-RSH-CAM a state came from a start with a further trapped hole, which r²SCAN wasn't given.", "r²SCAN": 2.14}, {"member": "Mg", "r²SCAN": 1.96}, {"member": "Al", "r²SCAN": 1.79}, {"member": "Si", "r²SCAN": 1.66}, {"member": "P", "r²SCAN": 1.56}, {"member": "K", "note": "In DD-RSH-CAM a state came from a start with a further trapped hole, which r²SCAN wasn't given.", "r²SCAN": 2.38}, {"member": "Ca", "r²SCAN": 2.19}, {"member": "Sc", "r²SCAN": 1.99}, {"member": "Ti", "r²SCAN": 1.84}, {"member": "V", "r²SCAN": 1.82}, {"member": "Cr", "r²SCAN": 1.79}, {"member": "Mn", "r²SCAN": 1.9}, {"member": "Co", "r²SCAN": 1.88}, {"member": "Ni", "note": "HSE06 isn't given the part of the larger supercell's change that it has already gained.", "r²SCAN": 1.88}, {"member": "Cu", "r²SCAN": 1.93}, {"member": "Ga", "r²SCAN": 1.86}, {"member": "Ge", "r²SCAN": 1.78}, {"member": "As", "r²SCAN": 1.72}, {"member": "Sr", "r²SCAN": 2.28}, {"member": "Y", "r²SCAN": 2.13}, {"member": "Zr", "r²SCAN": 1.98}, {"member": "Nb", "r²SCAN": 1.85}, {"member": "Mo", "r²SCAN": 1.81}, {"member": "Ru", "r²SCAN": 1.9}, {"member": "Rh", "note": "It was also given starting structures that our other runs suggested, which other members may have lacked.", "r²SCAN": 2.05}, {"member": "Pd", "r²SCAN": 2.06}, {"member": "Ag", "r²SCAN": 2.11}, {"member": "Cd", "r²SCAN": 2.15}, {"member": "In", "r²SCAN": 2.06}, {"member": "Sn", "r²SCAN": 1.96}, {"member": "Sb", "note": "It was also given starting structures that our other runs suggested, which other members may have lacked.", "r²SCAN": 1.93}, {"member": "La", "r²SCAN": 2.25}, {"member": "Ce", "r²SCAN": 2.12}, {"member": "Er", "note": "Its 4f electrons are held in the core.", "r²SCAN": 2.09}, {"member": "Hf", "r²SCAN": 1.96}, {"member": "Ta", "note": "It was also given starting structures that our other runs suggested, which other members may have lacked.", "r²SCAN": 1.89}, {"member": "Re", "r²SCAN": 1.87}, {"member": "Ir", "r²SCAN": 1.96}, {"member": "Pt", "r²SCAN": 2.04}, {"member": "Au", "note": "It was also given starting structures that our other runs suggested, which other members may have lacked.", "r²SCAN": 2.04}, {"member": "Pb", "r²SCAN": 2.18}, {"member": "Bi", "r²SCAN": 2.19}]}]}